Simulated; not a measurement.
{"defect": "Al in place of In", "passivant": "F", "place": "0.3 Å into the amorphous In₂O₃ from interface 1, amorphous In₂O₃ under amorphous HfO₂", "stack": "amorphous HfO₂ on amorphous In₂O₃", "series": ["F beside Al on the In site of amorphous In₂O₃ in a stack of amorphous HfO₂ on amorphous In₂O₃, by its depth at interface 1, amorphous In₂O₃ under amorphous HfO₂"], "model": "The clean cell has 250 atoms and is 11.0 × 11.0 Å in the plane. It repeats 14 Å of amorphous In₂O₃ and 12 Å of amorphous HfO₂, with no vacuum. The periodic stack has 14 Å of amorphous In₂O₃ and 12 Å of amorphous HfO₂, with two abrupt interfaces and no hydrogen. Both glasses were melted and quenched together, with walls to keep their cations from mixing, on the learned potential NEP89, and then annealed on the learned potential PET-MAD, while a restraint kept the layers from polarising along the normal. This one was chosen from 8 that r²SCAN relaxed, by their energies, gaps, built-in fields and odd coordinations. r²SCAN aged it by keeping whichever of 420 local disturbances lowered it without ordering the glass further, and relaxed its atoms and its period at a fixed area. It is one model of many possible local structures.", "method": "Plane-wave PAW DFT in our DFT code, with waves that fade out about a cutoff of 510 eV and end at 561, the one k-point (¼, ¼, ¼) and 0.01 eV of Gaussian smearing. The meta-GGA r²SCAN and the screened hybrid HSE06 each relaxed all the atoms, at a fixed lattice. The learned potential PET-MAD, which knows no charge, relaxed 90 starts of the bare defect and 86 with the passivant, and proposed their forms. Rough neutral single points, and then the relaxed states' orbitals, suggested which charges could be stable with the Fermi level between about -0.3 and 3.6 eV on HSE06's scale below. No charge past ±4 was tried, nor past ±2 in a cell that differs from the clean one only by an O atom or an added H. r²SCAN relaxed the likeliest forms, and any that were built by rule, with the charge 0 or −1 when bare and +1, 0 or −1 with the passivant. In each charge that the bare defect or the passivated one held, it also relaxed any new form among the lowest two that another learned potential found from those forms and 32 or more distortions. For the bare and the passivated defect that search had two rounds, whose starts and forms are counted together, repeats included. The second had more and other distortions, and handed up to twice as many forms to r²SCAN. HSE06 relaxed the lowest of them, and further starts. Each charge's lowest state was then solved again with a free spin and a search for lower electronic states. A charge counts only if it stays at the defect, and its periodic images are removed by this study's own solution of Komsa and Pasquarello's model for layered dielectrics. The single points are only of the charges that HSE06 holds. So small a cell can't show a shallow level. A layer's band edges are calculated apart, in the same functional on a k-mesh, and lined up by the potential at its inner atoms. They are the bulk material's, and lack a thin layer's confinement, though a monolayer's are those of the lone sheet. A crystal's have r²SCAN's shift from spin–orbit coupling, which nothing else has, and a glass's lie in the tails of its bands. No energy has vibrations or temperature.", "known_errors": "Against 10 measured activation energies of H₂'s reaction with dangling bonds and of the H's loss, with zero-point terms, HSE06 was 0.35 eV off on average (16% of their size). That missed our marks, but beat predicting no change between like cases. The others' mean misses were: HISS 0.36 eV (17%), r²SCAN 0.39 eV (18%). At the Si and Ge of a channel, its barriers counted from H₂ in the gas were on average 0.33 eV too low (21%), and its energies to free an H atom 0.48 eV too high (18%). Some of the measured barriers count from H₂ dissolved in the oxide, which could move that first error by 0.1 eV (6%) either way. Those are all in Si, SiGe, SiC or SiO₂, and no other material's, passivant's or step's energy was checked. r²SCAN's anharmonic X–H stretches were on average 2.6% from 12 measured ones, some of them on free surfaces. That failed our check, as it did no better between like cases than predicting no change. Against 10 measured levels of dangling bonds at Si and SiC under SiO₂, HSE06 was 0.58 eV off on average (28% of the gap). That failed our check, as it did no better between like cases than predicting no change. On Si its +1/0 levels were on average 0.31 eV too low (28%), and its 0/−1 levels 0.13 eV too high (12%). On SiC those of a C adatom over a second-layer C, which may not be the measured centre, were 2.01 eV too high (62%). Against 46 measured levels of main-group defects in bulk crystals, placed in the middle of such stacks' channels, HSE06 gave a value for 43, and was 0.13 eV off on average (7% of the gap). That missed our marks, but beat predicting no change between like cases. Against 24 measured levels of transition metals placed likewise, HSE06 was 0.18 eV off on average (13% of the gap). That passed our check. Against 9 measured levels in insulators, which are less surely assigned, HSE06 gave a value for 7, and was 0.54 eV off on average (8% of the insulator's calculated gap), mostly too low. That missed our marks, but beat predicting no change between like cases. Against 36 measured valence offsets at insulators, HSE06 was 0.73 eV off on average (36% of their size), mostly too low. That missed our marks, but beat predicting no change between like cases. HSE06's isotropic hyperfine couplings were a median of 22% from 9 measured ones. That missed our marks, but beat predicting no change between like cases. A 4×4 k-mesh moved r²SCAN's formation energies of seven defects by up to 0.03 eV (about 1%) in a stack on Si that is 12 Å wide, and a Si vacancy's by 0.18 eV (about 5%) in one of 11 Å. The search for forms had one round unless the method says two, and it can miss a lower one, above all in a glass. After one round, a harder search put some charge over 0.1 eV lower in r²SCAN in 18 of 70 random defects, by 0.55 eV on average (19% of those formation energies) and up to 1.3. After two, a third round did so in 8 of 50 others, by 0.47 eV on average (23% of those formation energies) and up to 1.0. A state with fewer than two unpaired electrons had our DFT code's light search for lower electronic states, and its standard one lowered none of 180 such states. In 139 defects, VASP's r²SCAN levels on the same structures differed by 0.02 eV on average (0.8% of the first layer's HSE06 gap). In 73 cases drawn at random, a wider search from another seed found a passivated form over 0.1 eV lower in r²SCAN for 21, by up to 3.44 eV (74% of its binding energy). In 69 cases, VASP's r²SCAN binding energy on the same structures differed by 0.03 eV on average (0.5%).", "notes": ["In HSE06's charge +1 and −1 the passivant isn't bonded to Al251, as it is in the rest. A level between the two sorts moves the passivant, which may have a barrier.", "No binding energy is given at the valence edge in HSE06 and HISS. There the passivated cell alone has put two holes into a further bond between the stack's own O atoms, as the oxides of Hf and In can by themselves, so that gain would pass for the passivant's doing. The two cells' effects on the gap may differ for the same reason.", "The lone interstitial: In HSE06's charge −1 it brings the new bonds In3–F251, In5–F251, In12–F251, In28–O125 and In51–O61. Charge +1 is lower in part of the gap, with holes in a new bond between two of the stack's anions beside the F. At the valence edge only the ion is used, since such a glass can trap holes in that way by itself.", "Bare: None of the other charges that were tried gave HSE06 a deep level in that range. This cell can't show a shallow level.", "With the passivant: In HSE06 these atoms have left their sites in the clean stack, by up to 2.5 Å: in charge +1, O217. The energies and levels of such a charge include that rearrangement.", "With the passivant: In HSE06's charge +1 the stack's own anions have bonded to each other (O185–O217), which takes two holes. A level that makes such a bond may be the stack's own, and the search reaches it beside only some defects.", "With the passivant: A level within about 1 eV of an edge of amorphous In₂O₃ may be that of a carrier which the glass traps by itself, beside the defect.", "With the passivant: In charge +1 it lies 2.3 Å into the amorphous In₂O₃ from interface 1, amorphous In₂O₃ under amorphous HfO₂.", "With the passivant: In charge 0 it lies 1.5 Å into the amorphous In₂O₃ from interface 1, amorphous In₂O₃ under amorphous HfO₂.", "The interstitial F that some binding energies count from isn't at the named place in every charge. In HSE06 its charge −1 lies 3.2 Å into the amorphous In₂O₃."], "conventions": "Edges, levels and orbitals count from each functional's own valence edge of amorphous In₂O₃, where that layer comes nearest to the bare defect, though a lone interstitial inside that layer counts from the edge at its own place. A built-in field makes that edge vary with depth, which moves any energy that changes the charge. A binding energy is what it takes to remove the passivant, and a reaction energy is negative where passivation gives energy off. An energy at an edge or at mid-gap has the Fermi level there in amorphous In₂O₃, and each defect in its lowest held charge. Atoms keep their numbers in the clean stack, added ones follow those, and z runs across the layers. Each near atom is at its periodic image nearest the defect, so a bond may cross the cell's edge. An IAO charge is an atom's charge in our DFT code's intrinsic atomic orbitals.", "band_edges_eV": {"HSE06": {"amorphous In₂O₃": {"valence": 0.0, "conduction": 2.04}, "amorphous HfO₂": {"valence": -0.29, "conduction": 5.26}}, "HISS": {"amorphous In₂O₃": {"valence": 0.0, "conduction": 2.96}, "amorphous HfO₂": {"valence": -0.32, "conduction": 6.04}}, "TASK": {"amorphous In₂O₃": {"valence": 0.0, "conduction": 2.02}, "amorphous HfO₂": {"valence": -0.29, "conduction": 5.02}}, "r²SCAN": {"amorphous In₂O₃": {"valence": 0.0, "conduction": 1.12}, "amorphous HfO₂": {"valence": -0.29, "conduction": 4.15}}}, "binding_energy_eV": {"against a free F atom": {"with both in charge 0": {"HSE06": 1.86, "HISS": 1.88, "r²SCAN": 2.3}, "at the valence edge": {"r²SCAN": 2.3}, "at mid-gap": {"HSE06": 1.89, "HISS": 1.92, "r²SCAN": 2.61}, "at the conduction edge": {"HSE06": 2.9, "HISS": 3.4, "r²SCAN": 3.18}}, "against interstitial F, as found at one place 5.8 Å into the amorphous In₂O₃": {"at the valence edge, with that as the fluoride ion": {"r²SCAN": -0.01}, "at mid-gap, with that as the fluoride ion": {"HSE06": -0.32, "r²SCAN": -0.26}, "at the conduction edge, with that as the fluoride ion": {"HSE06": -0.32, "r²SCAN": -0.26}, "at mid-gap, with that in its lowest charge, which in HSE06 is +1": {"HSE06": -0.94, "r²SCAN": -0.26}}}, "reaction_energy_at_mid-gap_eV": {"exchanging atoms with F₂ molecules": {"HSE06": -1.11, "HISS": -1.27, "r²SCAN": -1.76}, "from HF, giving off 1/2 H₂": {"HSE06": 1.8, "HISS": 1.77, "r²SCAN": 1.06}}, "effect on the gap of amorphous In₂O₃": {"bare, it is neutral across the gap; with the passivant, it has a deep level in the gap": ["HSE06", "HISS", "TASK", "r²SCAN"]}, "lowest_held_charges_as_the_Fermi_level_rises_through_that_gap": {"bare": {"HSE06": ["0"], "HISS": ["0"], "TASK": ["0"], "r²SCAN": ["0"]}, "passivated": {"HSE06": ["+1", "0", "−1"], "HISS": ["+1", "0", "−1"], "TASK": ["0", "−1"], "r²SCAN": ["0", "−1"]}}, "charge_transition_levels_eV": {"bare": "No deep level was found.", "passivated": {"+1/0": {"HSE06": 0.62, "HISS": 0.95, "TASK": -0.19, "r²SCAN": -0.21}, "0/−1": {"HSE06": 0.99, "HISS": 1.45, "TASK": 0.21, "r²SCAN": 0.25}}}, "agreement_of_the_functionals": {"spread_of_the_binding_energy_at_mid-gap": "0.72 eV, or 38% of HSE06's binding energy", "all_give_the_reaction_with_the_elements_one_sign": true}, "bare_at_mid-gap_in_HSE06": [{"charge": "0", "net_spin_moment_mu_B": 0, "atoms": [{"atom": "Al251", "bonds_angstrom": {"O185": 1.851, "O84": 1.853, "O60": 1.865, "O56": 1.875, "O174": 1.876}, "iao_charge": 1.21}, {"atom": "In3", "bonds_angstrom": {"O220": 2.034, "O217": 2.048, "O237": 2.054, "O120": 2.11}, "bond_angles_degrees": [89.7, 97.1, 100.4, 117.2, 125.2, 125.5], "iao_charge": 1.25, "iao_charge_in_the_clean_stack": 1.24}, {"atom": "O185", "bonds_angstrom": {"Al251": 1.851, "Hf147": 2.145, "In47": 2.232}, "bond_angles_degrees": [96.2, 97.7, 100.9], "iao_charge": -0.84, "iao_charge_in_the_clean_stack": -0.82}], "new_bonds_angstrom": {"O56–Al251": 1.87, "O60–Al251": 1.87, "O84–Al251": 1.85, "O174–Al251": 1.88, "O185–Al251": 1.85}, "broken_bonds_angstrom": {"In3–O185": 2.75}, "largest_move_of_a_host_atom_angstrom": {"within 5 Å": 0.31, "beyond": 0.26}, "included_correction_for_periodic_images_eV": 0.0}], "passivated_in_HSE06": [{"charge": "+1", "net_spin_moment_mu_B": 0, "atoms": [{"atom": "Al251", "bonds_angstrom": {"O60": 1.847, "O84": 1.866, "O217": 1.876, "O56": 1.882, "O90": 2.037, "O185": 2.052}, "iao_charge": 1.24}, {"atom": "F252", "bonds_angstrom": {"In30": 2.111, "In3": 2.146}, "bond_angles_degrees": [128.9], "iao_charge": -0.51}, {"atom": "In3", "bonds_angstrom": {"O220": 1.997, "O237": 2.046, "O120": 2.095, "F252": 2.146, "O217": 2.223}, "iao_charge": 1.29, "iao_charge_in_the_clean_stack": 1.24}, {"atom": "O185", "bonds_angstrom": {"O217": 1.445, "Al251": 2.052, "Hf147": 2.167, "In47": 2.2}, "bond_angles_degrees": [62.1, 102.3, 102.7, 108.9, 129.5, 141.0], "iao_charge": -0.42, "iao_charge_in_the_clean_stack": -0.82}, {"atom": "In30", "bonds_angstrom": {"O86": 2.097, "O173": 2.11, "F252": 2.111, "O128": 2.129, "O70": 2.15}, "iao_charge": 1.27, "iao_charge_in_the_clean_stack": 1.22}, {"atom": "O217", "bonds_angstrom": {"O185": 1.445, "Al251": 1.876, "In3": 2.223, "In31": 2.334}, "bond_angles_degrees": [75.1, 95.6, 98.0, 100.2, 112.3, 163.0], "iao_charge": -0.43, "iao_charge_in_the_clean_stack": -0.84}, {"atom": "In34", "bonds_angstrom": {"O226": 2.023, "O88": 2.101, "O194": 2.178, "O85": 2.221, "O64": 2.485}, "iao_charge": 1.24, "iao_charge_in_the_clean_stack": 1.23}, {"atom": "O86", "bonds_angstrom": {"In30": 2.097, "In52": 2.137, "In4": 2.251}, "bond_angles_degrees": [96.4, 97.5, 107.9], "iao_charge": -0.84, "iao_charge_in_the_clean_stack": -0.83}], "new_bonds_angstrom": {"In3–F252": 2.15, "In30–F252": 2.11, "In31–O217": 2.33, "In34–O64": 2.48, "O56–Al251": 1.88, "O60–Al251": 1.85, "O84–Al251": 1.87, "O90–Al251": 2.04, "O185–O217": 1.44, "O185–Al251": 2.05, "O217–Al251": 1.88}, "broken_bonds_angstrom": {"In3–O185": 3.08, "In30–O217": 4.3, "In34–O86": 2.92, "In34–O217": 4.64}, "largest_move_of_a_host_atom_angstrom": {"within 5 Å": 2.55, "beyond": 0.16}, "included_correction_for_periodic_images_eV": 0.05}, {"charge": "0", "net_spin_moment_mu_B": 1, "atoms": [{"atom": "Al251", "bonds_angstrom": {"F252": 1.771, "O84": 1.824, "O56": 1.835, "O185": 1.842, "O60": 1.912}, "iao_charge": 1.25}, {"atom": "F252", "bonds_angstrom": {"Al251": 1.771, "In1": 2.359}, "bond_angles_degrees": [140.5], "iao_charge": -0.54}, {"atom": "O90", "bonds_angstrom": {"In38": 2.083, "Hf146": 2.155, "In1": 2.193}, "bond_angles_degrees": [102.0, 118.8, 139.2], "iao_charge": -0.61, "iao_charge_in_the_clean_stack": -0.81}, {"atom": "O126", "bonds_angstrom": {"Hf146": 2.067, "Hf156": 2.137, "In17": 2.216}, "bond_angles_degrees": [102.6, 103.2, 140.0], "iao_charge": -0.61, "iao_charge_in_the_clean_stack": -0.77}, {"atom": "In1", "bonds_angstrom": {"O57": 2.054, "O70": 2.19, "O90": 2.193, "O91": 2.201, "O225": 2.296, "F252": 2.359}, "iao_charge": 1.26, "iao_charge_in_the_clean_stack": 1.2}, {"atom": "O115", "bonds_angstrom": {"In7": 2.082, "In8": 2.121, "In18": 2.149}, "bond_angles_degrees": [98.4, 117.8, 129.7], "iao_charge": -0.81, "iao_charge_in_the_clean_stack": -0.81}, {"atom": "In3", "bonds_angstrom": {"O220": 2.038, "O217": 2.04, "O237": 2.057, "O120": 2.111}, "bond_angles_degrees": [89.0, 95.3, 101.4, 112.8, 127.0, 128.3], "iao_charge": 1.25, "iao_charge_in_the_clean_stack": 1.24}, {"atom": "O185", "bonds_angstrom": {"Al251": 1.842, "Hf147": 2.124, "In47": 2.191}, "bond_angles_degrees": [98.1, 102.5, 116.5], "iao_charge": -0.84, "iao_charge_in_the_clean_stack": -0.82}], "new_bonds_angstrom": {"In1–F252": 2.36, "O56–Al251": 1.83, "O60–Al251": 1.91, "O84–Al251": 1.82, "O185–Al251": 1.84, "Al251–F252": 1.77}, "broken_bonds_angstrom": {"In1–O115": 2.9, "In3–O185": 2.73, "O56–Hf131": 2.96}, "largest_move_of_a_host_atom_angstrom": {"within 5 Å": 1.12, "beyond": 0.22}, "hirshfeld_spins": {"O90": 0.47, "O126": 0.44}, "hyperfine_couplings_MHz": [{"atom": "O90", "isotope": "O-17", "isotropic": -72.9, "principal_values": [-235.4, 8.0, 8.8]}, {"atom": "O126", "isotope": "O-17", "isotropic": -71.9, "principal_values": [-227.1, 5.2, 6.0]}, {"atom": "F252", "isotope": "F-19", "isotropic": 28.0, "principal_values": [2.8, 3.9, 77.3]}, {"atom": "O203", "isotope": "O-17", "isotropic": -10.0, "principal_values": [-29.0, -0.6, -0.3]}], "included_correction_for_periodic_images_eV": 0.0}, {"charge": "−1", "net_spin_moment_mu_B": 0, "atoms": [{"atom": "Al251", "bonds_angstrom": {"O185": 1.857, "O84": 1.86, "O56": 1.864, "O60": 1.87, "O174": 1.874}, "iao_charge": 1.21}, {"atom": "F252", "bonds_angstrom": {"In31": 2.154, "In3": 2.207, "In38": 2.388}, "bond_angles_degrees": [94.1, 95.7, 168.3], "iao_charge": -0.53}, {"atom": "In3", "bonds_angstrom": {"O220": 2.051, "O217": 2.095, "O237": 2.103, "O120": 2.143, "F252": 2.207}, "iao_charge": 1.27, "iao_charge_in_the_clean_stack": 1.24}, {"atom": "O185", "bonds_angstrom": {"Al251": 1.857, "Hf147": 2.123, "In47": 2.226}, "bond_angles_degrees": [96.5, 98.1, 101.8], "iao_charge": -0.84, "iao_charge_in_the_clean_stack": -0.82}], "new_bonds_angstrom": {"In3–F252": 2.21, "In31–F252": 2.15, "In38–F252": 2.39, "O56–Al251": 1.86, "O60–Al251": 1.87, "O84–Al251": 1.86, "O174–Al251": 1.87, "O185–Al251": 1.86}, "broken_bonds_angstrom": {"In3–O185": 2.72}, "largest_move_of_a_host_atom_angstrom": {"within 5 Å": 0.55, "beyond": 0.16}, "included_correction_for_periodic_images_eV": 0.05, "near_atoms_angstrom": {"Al251": [-0.7, -0.6, 1.18], "O84": [-1.6, -0.92, -0.42], "O90": [1.49, 1.68, 0.07], "O60": [-1.45, 1.1, 1.33], "O185": [0.34, -2.1, 0.83], "O56": [0.64, 0.12, 2.25], "F252": [2.8, -0.58, -0.17], "O115": [-1.39, 1.53, -2.04], "Hf146": [0.44, 2.25, 1.82], "In1": [0.69, 2.65, -1.56], "In47": [-0.99, -2.96, -0.74], "In31": [2.46, -0.98, 1.92], "In7": [-1.96, -0.47, -2.57], "O217": [1.75, -1.39, -2.41], "O174": [-1.9, -1.77, 2.02], "O91": [-0.54, 3.38, 0.22], "In3": [2.4, -2.64, -0.85], "In24": [-3.59, -0.98, 0.53], "In38": [3.55, 1.66, 0.2], "Hf147": [-0.21, -3.25, 2.53], "O70": [1.8, 1.86, -3.32], "O120": [0.79, -4.02, -1.14], "O237": [3.26, -2.72, 1.06], "O220": [3.93, -3.86, -1.45]}}], "higher_forms_with_the_passivant": {"charge +1": {"r²SCAN": [{"eV_higher": 0.69, "net_spin_moment_mu_B": 0, "new_bonds_angstrom": {"In34–O64": 2.37, "O56–Al251": 1.86, "O60–Al251": 1.88, "O84–Al251": 1.85, "O174–Al251": 1.87, "O185–Al251": 1.9, "O217–F252": 1.49}, "broken_bonds_angstrom": {"In34–O86": 2.97, "In34–O217": 2.52}}, {"eV_higher": 0.84, "net_spin_moment_mu_B": 0, "new_bonds_angstrom": {"O56–Al251": 1.84, "O60–Al251": 1.9, "O84–Al251": 1.83, "O90–F252": 1.53, "O174–Al251": 1.88, "O185–Al251": 1.87}, "broken_bonds_angstrom": {"In3–O185": 2.67}}]}, "charge 0": {"r²SCAN": [{"eV_higher": 0.29, "net_spin_moment_mu_B": 1, "new_bonds_angstrom": {"In16–O184": 2.48, "In34–O64": 2.45, "In51–O61": 2.34, "O56–Al251": 1.85, "O60–Al251": 1.89, "O84–Al251": 1.88, "O185–Al251": 1.83, "Al251–F252": 1.76}, "broken_bonds_angstrom": {"In3–O185": 2.8, "In24–O61": 3.11, "In34–O86": 3.02, "In51–O83": 2.88, "O56–Hf131": 2.92}}]}, "charge −1": {"r²SCAN": [{"eV_higher": 0.28, "net_spin_moment_mu_B": 0, "new_bonds_angstrom": {"In1–F252": 2.41, "In51–O61": 2.41, "O56–Al251": 1.86, "O60–Al251": 1.88, "O84–Al251": 1.88, "O185–Al251": 1.83, "Al251–F252": 1.74}, "broken_bonds_angstrom": {"In3–O185": 2.84, "In24–O61": 3.1, "In34–O86": 2.73, "In51–O83": 2.82, "O56–Hf131": 2.86}}, {"eV_higher": 0.32, "net_spin_moment_mu_B": 0, "new_bonds_angstrom": {"O56–Al251": 1.85, "O60–Al251": 1.87, "O84–Al251": 1.85, "Hf141–O174": 2.35, "O185–Al251": 1.82, "Al251–F252": 1.74}, "broken_bonds_angstrom": {"In3–O185": 3.04, "In24–O174": 3.02, "O56–Hf131": 2.84}}, {"eV_higher": 0.39, "net_spin_moment_mu_B": 0, "new_bonds_angstrom": {"O56–Al251": 1.88, "O60–Al251": 1.86, "O84–Al251": 1.88, "Hf141–O174": 2.17, "O185–Al251": 1.77, "Al251–F252": 1.8}, "broken_bonds_angstrom": {"In3–O185": 3.55, "In24–O174": 3.16, "In34–O86": 2.76}}, {"eV_higher": 0.76, "net_spin_moment_mu_B": 0, "new_bonds_angstrom": {"In1–F252": 2.11, "In7–F252": 2.31, "O56–Al251": 1.88, "O60–Al251": 1.87, "O84–Al251": 1.84, "O174–Al251": 1.88, "O185–Al251": 1.88}, "broken_bonds_angstrom": {"In1–O115": 3.51, "In8–O239": 3.05}}]}}, "run_times": ["r²SCAN relaxation in our DFT code, 52 runs (250 to 251 atoms): 114 to 1,490 s each on 16 vCPUs (AMD EPYC, Intel Xeon).", "search of the defect's forms with the learned potential PET-MAD, 6 runs (250 to 251 atoms): 270 to 754 s each on 16 vCPUs (AMD EPYC, Intel Xeon).", "r²SCAN single point with a search for lower states in our DFT code, 5 runs (250 to 251 atoms): 163 to 290 s each on 32 vCPUs (AMD EPYC).", "r²SCAN rough single points on the proposed forms in our DFT code, 16 runs (250 to 251 atoms): 106 to 437 s each on 16 vCPUs (AMD EPYC, Intel Xeon).", "relaxations with a learned potential, and not DFT, 14 runs (250 to 251 atoms): 9 to 21 s each on one shared H100.", "HSE06 relaxation in our DFT code, 4 runs (250 to 251 atoms): 23 to 29 s each on one H200.", "HSE06 single point with a search for lower states in our DFT code, 3 runs (250 to 251 atoms): 55 to 59 s each on one H200.", "HSE06 relaxation in our DFT code, 2 runs (250 atoms): 392 to 694 s each on 32 vCPUs (AMD EPYC).", "HSE06 single point with a search for lower states in our DFT code, 5 runs (250 to 251 atoms): 61 to 72 s each on one H100.", "HISS single point with a search for lower states in our DFT code, 4 runs (250 to 251 atoms): 76 to 89 s each on one H100.", "HISS single point with a search for lower states in our DFT code (250 atoms): 83 s on one H200.", "TASK single point with a search for lower states in our DFT code, 4 runs (250 to 251 atoms): 21 to 25 s each on one H100.", "TASK single point with a search for lower states in our DFT code (250 atoms): 154 s on 32 vCPUs (AMD EPYC).", "r²SCAN relaxation in our DFT code, 5 runs (250 to 251 atoms): 18 to 28 s each on one H100.", "r²SCAN single point with a search for lower states in our DFT code, 3 runs (251 atoms): 18 to 24 s each on one H100.", "HSE06 relaxation in our DFT code, 7 runs (251 atoms): 23 to 104 s each on one H100."]}